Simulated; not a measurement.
{"formula": "LiNb6Cl19", "space_group": "Pmma", "property": "point defect", "of": {"defect": "F on Cl's site", "site": ["Cl", "2f", 0.25, 0.5, 0.5806]}, "method": {"name": "HSE06 supercell at one k-point, with the atoms held where r²SCAN+rVV10 left them after a search in PBEsol, and corrected for its size", "program": "VASP 6.6.1, with our DFT code for the band gap and the permittivities, and pydefect 0.10.1 for the correction"}, "notes": ["VASP then ran HSE06 on one of the defect's structures and on the perfect cell, with the atoms held. Those are the states that were stable in r²SCAN or might become so, and the hybrid hasn't tested any other charge. The valence-band top is the perfect cell's highest level, moved by r²SCAN's step from its k-point to the true top, and the gap of 1.7 eV is HSE06's by our DFT code.", "An electron that might trap itself beside it wasn't sought. Only the nearest neighbours are listed, so longer bonds may be left out."], "caution": "The crystal's structure or ground state is in some doubt; see the notes after the results.", "values": {"host_band_gap_eV": 1.68, "stable_charges": [0], "transition_levels": []}, "structure": {"cell": {"a": 28.051, "b": 6.772, "c": 6.411}, "sites": [["Li", "2a", 0, 0, 0], ["Nb", "4j", 0.1893, 0.5, 0.2832], ["Nb", "8l", 0.1057, 0.2879, 0.1561], ["Cl", "2f", 0.25, 0.5, 0.5806], ["Cl", "4i", 0.0557, 0, 0.3099], ["Cl", "4i", 0.1534, 0, 0.0119], ["Cl", "4j", 0.0505, 0.5, 0.3373], ["Cl", "4j", 0.1547, 0.5, 0.9345], ["Cl", "4k", 0.25, 0.2619, 0.1356], ["Cl", "8l", 0.0552, 0.2539, 0.8573], ["Cl", "8l", 0.1507, 0.2456, 0.4795]], "relaxed_in": "r²SCAN+rVV10", "starting_structure": "a measured one from the Crystallography Open Database"}, "ground_state": {"method": "r²SCAN+rVV10", "program": "our DFT code", "energy_above_hull_meV_per_atom": 0, "magnetic_order": "none"}, "notes_on_the_results": {"notes": ["Charges from +2 to −2 were calculated, in a supercell of 104 atoms whose images lie 9.3 Å apart. There, at one mean-value k-point, away from Γ, VASP relaxed 16 defect structures with PBEsol, and then, with r²SCAN+rVV10, the best at each charge that the defect held. A relaxation stops, often at its first step in the second functional, once it is predicted to gain under 4 meV more in the first or 8 meV in the second, and that gain is counted. One that runs out of steps may have up to 50 meV left. The size correction (after Kumagai and Oba) uses a static permittivity of 4.1 to 7.5 by axis. Of three sites it is on the one that is lowest at a charge of 0, by 0.15 and 0.58 eV in PBEsol. Its other charges were started only there, and on another site its levels may differ. Of the eight sites that Cl has, only three were calculated.", "The defect is neutral at every Fermi level, with no level found in the gap. No positive state was found to be stable in the gap. No negative state was found to be stable in the gap.", "Counting from the valence-band top, the study from r²SCAN+rVV10's energies, in the same gap, has no level in the gap.", "At a charge of 0, it has 2 Nb at 2.19 Å, where Cl had 2 Nb at 2.56 Å, and lies 0.6 Å off the site.", "The remaining notes are on the crystal's structure and ground state.", "At its size, the gap in r²SCAN+rVV10 is typically 20 to 40% too narrow, by our tests, and can be under half the real one."], "on_the_method": {"known_error": "This sort of defect wasn't checked systematically, but donors' levels deeper than 0.1 eV were 0.3 eV from measured ones on average, and anion vacancies' 0.5 eV."}}, "run_times": {"this_property": ["Our DFT code, r²SCAN single point, 2 runs (52 atoms): 12 s (12 k-points) and 36 s (32 k-points) on 16 vCPUs (AMD EPYC).", "Our DFT code, r²SCAN single point with band energies, 4 runs (52 atoms): from 22 s (25 k-points, bands at 4 k-points) to 43 s (24 k-points, bands at 62 k-points) on 16 vCPUs, summing to 2.3 min.", "Our DFT code, HSE06 single point with band energies (52 atoms, 9 k-points, bands at 2 k-points): 10 min on 32 vCPUs (Intel Xeon).", "Our DFT code, r²SCAN DFPT Γ-point phonons, permittivity and Born charges with their ground state (52 atoms, 24 k-points, further k-points of its own for the field's response): 15 min on 16 vCPUs (Intel Xeon).", "pydefect, finite-size charge corrections, 11 runs: 2 to 4 s each on 4 vCPUs (AMD EPYC), summing to 36 s.", "Its runs, timed or not, include those on the perfect crystal, and the semilocal search for the defect's structures."]}}